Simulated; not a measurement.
{"formula": "SrMnAs2", "space_group": "P4/nmm", "property": "magnetic moments under pressure", "method": {"name": "r²SCAN, from cells of slightly less and more volume with the shape and atoms relaxed, at 0 K", "program": "dft", "known_error": "In our tests of r²SCAN on three strongly magnetic metals, the net moment's fall with pressure was within 12% of the measured one in two of them, but three times too small in YFe₂, and in 29 crystals whose d ln m/d ln V was 1 or more, another meta-GGA found no magnetic order in half, and typically differed by a factor of two in the rest."}, "notes": ["The remaining notes are on the crystal's structure and ground state.", "r²SCAN can give a metal moments that are too large, or that the real one lacks, and can choose the wrong order."], "caution": "Some of these results are doubtful; see the notes after them.", "structure": {"origin_choice": 2, "cell": {"a": 4.062, "c": 11.234}, "sites": [["Sr", "2c", 0.25, 0.25, 0.2795], ["Mn", "2a", 0.75, 0.25, 0], ["As", "2b", 0.75, 0.25, 0.5], ["As", "2c", 0.25, 0.25, 0.8637]], "relaxed_in": "r²SCAN", "starting_structure": "a calculated one from the Alexandria database"}, "values": {"log_moment_slope_with_log_volume": 0.43, "hydrostatic_bulk_modulus_GPa": 51.5}, "ground_state": {"method": "r²SCAN", "program": "dft", "energy_above_hull_meV_per_atom": 35, "magnetic_order": "antiferromagnetic"}, "notes_on_the_results": {"notes": ["With 2% less and more volume (steps of 0.02 in ln V), and the shape and atoms relaxed, in the same magnetic order, the pressure changes by +1.07 and −0.99 GPa, which is a bulk modulus of 51.5 GPa. Each 1% of volume changes a by 0.32% and c by 0.37%.", "The integral of the spin density's size, which is 1.12 μB per atom, changes by −0.93% when squeezed and by +0.81% when stretched, so d ln m/d ln V is 0.43.", "A small strain leads to a lower energy, so the structure may be unstable, and these results are for it with its symmetry kept.", "The remaining notes are on the crystal's structure and ground state.", "The crystal lies 35 meV per atom above another structure of this formula, one from our own calculations in space group Imm2."]}, "run_times": {"this_property": ["r²SCAN relaxation in a fixed cell, 5 runs (8 atoms, 432 k-points, spin-polarised): from 23 s (1 step) to 38 s (3 steps) on 16 vCPUs (AMD EPYC), summing to 2.5 min."]}}